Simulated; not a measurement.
{"formula": "GaAl3O6", "space_group": "R-3", "property": "point defect", "of": {"defect": "interstitial Al"}, "method": {"name": "r²SCAN supercell at one k-point, searched from several starting structures in PBEsol, corrected for its size, and set against HSE06's band edges", "program": "VASP 6.6.1, with our DFT code for the band edges and the permittivity, and pydefect 0.10.1 for the correction", "known_error": "This sort of defect wasn't checked systematically, but donors' levels deeper than 0.1 eV were 0.4 eV from measured ones on average, and anion vacancies' 0.6 eV; formation energies were 0.5 eV off for Schottky and Frenkel pairs, nearly all in halides, and a like calculation of neutral oxygen vacancies was 0.8 eV off."}, "notes": ["Charges from +3 to +1 were calculated, in a supercell of 80 atoms whose images lie 9.6 Å apart. There, at one mean-value k-point, away from Γ, VASP relaxed six defect structures with PBEsol, and then, with r²SCAN, the best at each charge that the defect held. A relaxation stops, often at its first step in the second functional, once it is predicted to gain under 4 meV more in the first or 8 meV in the second, and that gain is counted. One that runs out of steps may have up to 50 meV left. The size correction (after Kumagai and Oba) uses a static permittivity of 10.0 to 12.8 by axis.", "The remaining notes are on the crystal's structure and ground state.", "The gap in r²SCAN is typically 20 to 30% too narrow, by our tests."], "caution": "Some of these results are doubtful; see the notes after them.", "structure": {"cell": {"a": 4.816, "c": 26.233}, "sites": [["Ga", "6c", 0, 0, 0.0722], ["Al", "6c", 0, 0, 0.1751], ["Al", "6c", 0, 0, 0.3246], ["Al", "6c", 0, 0, 0.4272], ["O", "18f", 0.0011, 0.3114, 0.1259], ["O", "18f", 0.0115, 0.7051, 0.3746]], "relaxed_in": "r²SCAN", "starting_structure": "an ordered model of a disordered alloy, made by putting other elements into a structure from the Materials Project or the Crystallography Open Database and relaxing it with the learned potential PET-OMat"}, "values": {"host_band_gap_eV": 6.88, "stable_charges": [3, 1], "further_charges_may_be_stable": true, "transition_levels": [{"charges": "+3/+1", "above_valence_band_eV": 5.35, "below_conduction_band_eV": 1.53}], "formation_energy_with_fermi_level_at_valence_band_top_eV": {"+3": -6.6, "+1": 4.1}, "formation_energy_with_fermi_level_in_mid_gap_eV": 3.72, "growth_for_these_energies": {"favours_the_defect": "most", "chemical_potentials_from_elements_at_0_K_eV": {"Al": -3.23}, "in_equilibrium_with": ["the phases into which the crystal would decompose, in its place", "solid Al₂O₃ from the Materials Project", "solid GaO from our own calculations"]}, "opposite_growth": {"chemical_potentials_from_elements_at_0_K_eV": {"Al": -6.62}, "in_equilibrium_with": ["the phases into which the crystal would decompose, in its place", "O₂ gas at 1000 K and 1 bar", "solid Ga₂O₃ from the Materials Project"], "adds_to_formation_energy_eV": 3.39}}, "ground_state": {"method": "r²SCAN", "program": "our DFT code", "energy_above_hull_meV_per_atom": 13, "magnetic_order": "none"}, "notes_on_the_results": {"notes": ["Aligned by the mean electrostatic potential, HSE06's valence-band top lies 0.87 eV below r²SCAN's, and its conduction-band bottom 0.18 eV above r²SCAN's, whose gap is 5.83 eV with the supercell's settings. Unless it is said below, a deep level stays put while those edges move, so its depth changes by that edge's shift.", "The level (+3/+1) takes more than one electron at once (negative U), and there the charge +2 lies 0.15 eV higher with its electron self-trapped (and its self-interaction taken out).", "At a charge of +3, it has 6 O at 1.86 Å. At a charge of +1, it has 6 O at 1.84 to 1.89 Å, and one Ga atom has moved 1.3 Å away from it.", "These energies put the crystal 13 meV per atom above its competing phases of other formulas, which is within the functional's error, so it is taken as level with them, which narrows the chemical potentials' range or fixes them. From its element at 0 K, whatever else that would form, it costs 3.23 eV less.", "The following capture's numbers are only for information, and aren't settled, since one of its two states is never stable. At a charge of +2 the defect can capture a hole from the valence-band top, which frees 5.50 eV. The atoms then move, by 2.3 amu^½ Å in mass-weighted distance, and give 1.85 eV to phonons, so the emission peaks at 3.64 eV. Of that relaxation, 0.50 eV is the correction for the cell's size, mostly for the ions' polarisation beyond it. The motion and its forces are only those within the cell. By the forces that set off that motion, the phonons' mean energy is 75 meV, and so the Huang–Rhys factor is 25. That makes the band 0.88 eV wide at half its height in the cold, and 0.93 eV at 300 K. The two states' parabolas cross 1.8 eV up, which is the classical barrier to capture without light. Any error in HSE06's gap passes into these energies. This capture is at the level (+3/+2), 5.50 eV above the valence-band top and 1.39 eV below the conduction-band bottom. That isn't among the levels above, since the state at a charge of +2 misses being stable by 0.15 eV where it comes nearest. In that state the electron traps itself. 49% of its orbital is on one Ga, with 29% in all on three O nearby. The Ga's 6 bonds to O, of 1.89 to 2.19 Å, lengthen by between 0.06 and 0.24 Å. The Ga moves 0.19 Å relative to those neighbours.", "No run was made at a negative charge, since the search stops where PBEsol shows no level of the defect's own for more electrons, so such a state isn't ruled out.", "No charge more negative than +1 was calculated. The defect may rearrange again to take more carriers, so which of those are stable isn't known.", "These numbers aren't settled, and are only for information. With the Fermi level at the valence-band top, the formation energy came out at 10.94 eV at a charge of 0. Counted from the valence-band top, the runs put the level (+1/0) at 6.84 eV.", "With the Fermi level at the valence-band top, the formation energy is −1.11 eV at a charge of +2. By these runs that charge is never stable.", "O₂ is taken as no richer than at 1000 K and 1 bar, and all else is at 0 K. With the Fermi level less than 2.20 eV above the valence-band top its energy is below zero, so it would form until it had pushed the Fermi level back.", "The size correction reaches 2.4 eV, so the energy at a charge of +3 is less sure. Only its likeliest places were calculated, so a lower one may have been missed. Only the nearest neighbours are listed, so longer bonds may be left out. HSE06 often makes so wide a gap too narrow, by a few tenths of an eV or, in the widest, by over 2 eV, so levels may lie further from one edge or both than is given, and one just inside the true gap may be missed. The edges' error also passes into the formation energies of charged states, and of those with a shallow or localised carrier."]}, "run_times": {"this_property": ["Our DFT code, r²SCAN single point (20 atoms, 50 k-points): 4 s on 4 vCPUs (AMD EPYC 9R45).", "Our DFT code, HSE06 single point with band energies (20 atoms, 32 k-points, bands at 1 k-point): 32 s on 16 vCPUs (AMD EPYC).", "Our DFT code, r²SCAN single point with band energies (20 atoms, 108 k-points, bands at 4 k-points): 10 s on 4 vCPUs (AMD EPYC).", "Our DFT code, r²SCAN DFPT Γ-point phonons, permittivity and Born charges with their ground state (20 atoms, 50 k-points, 50-point k-mesh for the density and further k-points of its own for the field's response): 23 s on 16 vCPUs (AMD EPYC).", "pydefect, finite-size charge corrections, 12 runs: 2 to 3 s each on 4 vCPUs, summing to 28 s.", "Its runs, timed or not, include those on the perfect crystal, and any on an element, but not those behind its hull of competing phases."]}}